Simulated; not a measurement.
{"material": "Mg(0001) on TiN(001) (rock salt structure)", "family": "metal films on conducting carbides and nitrides", "design": {"metal": "Mg(0001)", "substrate": "TiN(001)"}, "interface": "Mg(0001) on TiN(001) (rock salt structure)", "metal_structure": "hcp", "model": "A clean film on a clean face, at 0 K. It is strained to a common cell with at least six of its atoms to a layer, and never to a smaller one or a multiple of that, even where the two lattices match, so it usually meets the face at many different sites. The work of adhesion is the work to part them, or twice the metal's surface energy if that is less. The contact angle follows from it by the Young–Dupré equation.", "method": "r²SCAN+rVV10 with PAW at 450 eV, in the DFT code. The learned potential PET-MAD searched for the face's reconstruction and the film's placing, and DFT relaxed the lowest that it found, with the ceramic's lower half held and the film's outer layers rigid. There is no dipole correction. Each material's crystal and surface energy, and an insulator's band edges, were calculated once beforehand, and aren't among this design's timed runs.", "check_against_measurements": {"summary": "The work of adhesion was compared with published wetting, mostly read at second hand (Samsonov 1980, Xiao 1996, Nicholas 1998, Frage 2002, and others). Nearly all is of liquid drops, whose works were divided by 0.78, the median ratio of the liquids' measured tensions to the calculated surface energies. Only six pairs on these crystals were scored, too few for a verdict. Changes between Ag, Cu, Co and Ni on TiN were 0.89 J/m² off, against 1.68 for predicting none. The one change of substrate was 2.7 J/m² off, against a single doubtful angle for Co on ZrN, so the least change is supported only for a change of metal. On TiN and TiC, Ag, Cu, Co and Sn came out 0.5 to 1.2 J/m² too high. Pairs that reacted in the laboratory or were disputed were left out, though some are allowed here, such as Co on TiC. The angle was not scored, and the height is unchecked. Those six are all on the rock salt structure. Two that were found later, Cu on Mo₂C and Ag on Ti₂SnC, were missed by 0.1 and 0.2 J/m². The second was calculated to wet fully, so its value is just twice silver's surface energy. The other structures are unchecked, as are films of Sb, Bi and compounds.", "properties": {"work of adhesion": {"bar": "missed, with an error in a change of 1.30 J/m² where at most 0.45 was allowed, on 4 independent changes where 8 were needed", "least_change_taken_as_resolved": "1.5 J/m²"}}}, "known_limit": "The work to part is the strained film's, while the metal's surface energy is the unstrained one. The contact angle, the cap on the work of adhesion and any interface energy therefore mix the two, and may be biased where the strain changes the film's area by over 5%, as it does in this cell. The size of that bias wasn't calculated.", "caution": "Some of these results are doubtful; see the notes after them.", "work_of_adhesion_J_per_m2": 1.08, "work_to_part_J_per_m2": 1.08, "work_to_part_before_sides_relax_J_per_m2": 1.66, "work_to_part_by_PET_MAD_J_per_m2": 0.71, "contact_angle_degrees": 51, "metal_surface_energy_J_per_m2": 0.66, "ceramic_surface_energy_mean_of_both_faces_J_per_m2": 1.86, "first_layer_above_highest_ceramic_atom_angstrom": 2.41, "first_layer_to_nearest_ceramic_atom": {"Mg–Ti": {"least_angstrom": 2.84, "mean_angstrom": 3.01}, "Mg–N": {"least_angstrom": 2.25, "mean_angstrom": 2.56}}, "area_angstrom2": 98.2, "film_principal_strains": [-0.0068, -0.0616], "angle_as_laid_between_film_shortest_in_plane_bond_and_face_shortest_repeat_degrees": 14.0, "k_mesh": [3, 3, 1], "structure_relaxed_by_PET_MAD": {"cell_angstrom": [[2.988, 8.963, 0.0], [-8.963, 5.975, 0.0], [0.0, 0.0, 27.882]], "elements": ["Ti", "Ti", "Ti", "Ti", "Ti", "Ti", "Ti", "Ti", "Ti", "Ti", "Ti", "N", "N", "N", "N", "N", "N", "N", "N", "N", "N", "N", "Ti", "Ti", "Ti", "Ti", "Ti", "Ti", "Ti", "Ti", "Ti", "Ti", "Ti", "N", "N", "N", "N", "N", "N", "N", "N", "N", "N", "N", "Ti", "Ti", "Ti", "Ti", "Ti", "Ti", "Ti", "Ti", "Ti", "Ti", "Ti", "N", "N", "N", "N", "N", "N", "N", "N", "N", "N", "N", "Ti", "Ti", "Ti", "Ti", "Ti", "Ti", "Ti", "Ti", "Ti", "Ti", "Ti", "N", "N", "N", "N", "N", "N", "N", "N", "N", "N", "N", "Mg", "Mg", "Mg", "Mg", "Mg", "Mg", "Mg", "Mg", "Mg", "Mg", "Mg", "Mg", "Mg", "Mg", "Mg", "Mg", "Mg", "Mg", "Mg", "Mg", "Mg", "Mg", "Mg", "Mg", "Mg", "Mg", "Mg", "Mg", "Mg", "Mg", "Mg", "Mg", "Mg", "Mg", "Mg", "Mg", "Mg", "Mg", "Mg", "Mg", "Mg", "Mg", "Mg", "Mg", "Mg", "Mg", "Mg", "Mg"], "positions_angstrom": [[-4.482, 7.469, 5.66], [-4.482, 10.456, 5.66], [-4.482, 13.444, 5.66], [-1.494, 4.481, 5.66], [-1.494, 7.469, 5.66], [-1.494, 10.456, 5.66], [-4.482, 4.481, 5.66], [-7.469, 7.469, 5.66], [1.494, 4.481, 5.66], [1.494, 7.469, 5.66], [-1.494, 1.493, 5.66], [-5.976, 8.963, 5.5], [-5.976, 11.95, 5.5], [2.987, 8.963, 5.5], [-2.988, 5.975, 5.5], [-2.988, 8.963, 5.5], [-2.988, 11.95, 5.5], [-5.976, 5.975, 5.5], [-0.0, 2.987, 5.5], [-0.0, 5.975, 5.5], [-0.0, 8.963, 5.5], [-2.988, 2.987, 5.5], [-5.975, 5.975, 7.657], [-5.975, 8.963, 7.657], [-5.975, 11.95, 7.657], [-2.988, 2.988, 7.657], [-2.988, 5.975, 7.657], [-2.988, 8.963, 7.657], [-2.988, 11.95, 7.657], [0.0, 0.0, 7.657], [-0.0, 2.988, 7.657], [-0.0, 5.975, 7.657], [0.0, 8.963, 7.657], [-4.482, 7.469, 7.657], [-4.482, 10.457, 7.657], [-4.482, 13.444, 7.657], [-1.494, 4.481, 7.657], [-1.494, 7.469, 7.657], [-1.494, 10.457, 7.657], [-4.482, 4.481, 7.657], [-7.469, 7.469, 7.657], [1.494, 4.481, 7.657], [1.494, 7.469, 7.657], [-1.494, 1.494, 7.657], [-4.476, 7.486, 9.78], [-4.486, 10.468, 9.782], [-4.478, 13.448, 9.775], [-1.499, 4.475, 9.75], [-1.482, 7.486, 9.751], [-1.482, 10.472, 9.796], [-4.475, 4.486, 9.785], [-7.457, 7.466, 9.781], [1.495, 4.473, 9.782], [1.492, 7.474, 9.786], [-1.499, 1.487, 9.795], [-5.97, 8.965, 9.792], [-5.978, 11.952, 9.784], [0.004, -0.002, 9.784], [-2.981, 5.984, 9.784], [-2.98, 8.979, 9.791], [-2.981, 11.957, 9.785], [-5.962, 5.978, 9.782], [0.004, 2.977, 9.79], [0.004, 5.972, 9.784], [0.006, 8.969, 9.815], [-2.983, 2.988, 9.814], [-5.936, 6.006, 11.851], [-5.963, 8.968, 11.872], [-5.999, 11.925, 11.848], [-2.966, 3.016, 11.904], [-2.942, 5.995, 11.833], [-2.949, 8.991, 11.83], [-3.015, 11.997, 11.842], [3.028, 8.923, 11.839], [-0.02, 2.97, 11.83], [-0.035, 5.965, 11.834], [-0.007, 8.951, 11.909], [-4.431, 7.499, 11.926], [-4.495, 10.475, 11.919], [-4.472, 13.448, 11.91], [-1.488, 4.483, 11.865], [-1.484, 7.478, 11.871], [-1.495, 10.487, 11.957], [-4.458, 4.52, 11.916], [-7.435, 7.46, 11.916], [1.462, 4.461, 11.927], [1.49, 7.44, 11.915], [-1.472, 1.475, 11.951], [-7.42, 20.957, 14.745], [-4.79, 19.23, 14.172], [-4.219, 16.384, 14.171], [-10.514, 19.75, 14.142], [-8.3, 18.292, 15.067], [-7.158, 16.078, 14.126], [-4.474, 13.451, 14.18], [-10.734, 16.843, 14.142], [-9.537, 14.656, 15.066], [-7.398, 13.133, 14.122], [-1.731, 19.472, 14.189], [-10.156, 22.594, 14.177], [-9.697, 21.577, 17.071], [-7.662, 19.454, 17.485], [-5.768, 17.23, 16.854], [-3.722, 14.932, 17.025], [-10.718, 18.62, 17.102], [-8.733, 16.414, 17.308], [-6.727, 14.234, 16.988], [-4.742, 11.953, 17.078], [-11.757, 15.617, 16.941], [-6.749, 22.342, 17.484], [-4.712, 20.218, 17.094], [-2.78, 17.9, 16.834], [-7.907, 21.142, 19.82], [-5.916, 18.901, 19.82], [-3.924, 16.661, 19.82], [-10.895, 20.395, 19.82], [-8.903, 18.154, 19.82], [-6.911, 15.914, 19.82], [-4.92, 13.673, 19.82], [-11.891, 17.408, 19.82], [-9.899, 15.167, 19.82], [-7.907, 12.926, 19.82], [-2.928, 19.648, 19.82], [-9.899, 23.383, 19.82], [-9.567, 21.64, 22.382], [-7.575, 19.399, 22.382], [-5.584, 17.159, 22.382], [-3.592, 14.918, 22.382], [-10.563, 18.652, 22.382], [-8.571, 16.412, 22.382], [-6.579, 14.171, 22.382], [-4.588, 11.93, 22.382], [-11.559, 15.665, 22.382], [-6.579, 22.387, 22.382], [-4.588, 20.146, 22.382], [-2.596, 17.906, 22.382]]}, "structure_relaxed_by_DFT": {"cell_angstrom": [[2.988, 8.963, 0.0], [-8.963, 5.975, 0.0], [0.0, 0.0, 27.882]], "elements": ["Ti", "Ti", "Ti", "Ti", "Ti", "Ti", "Ti", "Ti", "Ti", "Ti", "Ti", "N", "N", "N", "N", "N", "N", "N", "N", "N", "N", "N", "Ti", "Ti", "Ti", "Ti", "Ti", "Ti", "Ti", "Ti", "Ti", "Ti", "Ti", "N", "N", "N", "N", "N", "N", "N", "N", "N", "N", "N", "Ti", "Ti", "Ti", "Ti", "Ti", "Ti", "Ti", "Ti", "Ti", "Ti", "Ti", "N", "N", "N", "N", "N", "N", "N", "N", "N", "N", "N", "Ti", "Ti", "Ti", "Ti", "Ti", "Ti", "Ti", "Ti", "Ti", "Ti", "Ti", "N", "N", "N", "N", "N", "N", "N", "N", "N", "N", "N", "Mg", "Mg", "Mg", "Mg", "Mg", "Mg", "Mg", "Mg", "Mg", "Mg", "Mg", "Mg", "Mg", "Mg", "Mg", "Mg", "Mg", "Mg", "Mg", "Mg", "Mg", "Mg", "Mg", "Mg", "Mg", "Mg", "Mg", "Mg", "Mg", "Mg", "Mg", "Mg", "Mg", "Mg", "Mg", "Mg", "Mg", "Mg", "Mg", "Mg", "Mg", "Mg", "Mg", "Mg", "Mg", "Mg", "Mg", "Mg"], "positions_angstrom": [[-4.482, 7.469, 5.66], [-4.482, 10.456, 5.66], [-4.482, 13.444, 5.66], [-1.494, 4.481, 5.66], [-1.494, 7.469, 5.66], [-1.494, 10.456, 5.66], [-4.482, 4.481, 5.66], [-7.469, 7.469, 5.66], [1.494, 4.481, 5.66], [1.494, 7.469, 5.66], [-1.494, 1.493, 5.66], [-5.976, 8.963, 5.5], [-5.976, 11.95, 5.5], [2.987, 8.963, 5.5], [-2.988, 5.975, 5.5], [-2.988, 8.963, 5.5], [-2.988, 11.95, 5.5], [-5.976, 5.975, 5.5], [-0.0, 2.987, 5.5], [-0.0, 5.975, 5.5], [-0.0, 8.963, 5.5], [-2.988, 2.987, 5.5], [-5.975, 5.975, 7.657], [-5.975, 8.963, 7.657], [-5.975, 11.95, 7.657], [-2.988, 2.988, 7.657], [-2.988, 5.975, 7.657], [-2.988, 8.963, 7.657], [-2.988, 11.95, 7.657], [0.0, 0.0, 7.657], [0.0, 2.988, 7.657], [0.0, 5.975, 7.657], [0.0, 8.963, 7.657], [-4.482, 7.469, 7.657], [-4.482, 10.457, 7.657], [-4.482, 13.444, 7.657], [-1.494, 4.481, 7.657], [-1.494, 7.469, 7.657], [-1.494, 10.457, 7.657], [-4.482, 4.481, 7.657], [-7.469, 7.469, 7.657], [1.494, 4.481, 7.657], [1.494, 7.469, 7.657], [-1.494, 1.494, 7.657], [-4.47, 7.481, 9.786], [-4.483, 10.459, 9.78], [-4.482, 13.444, 9.772], [-1.501, 4.475, 9.757], [-1.489, 7.476, 9.757], [-1.49, 10.469, 9.796], [-4.478, 4.489, 9.782], [-7.466, 7.466, 9.78], [1.482, 4.469, 9.786], [1.488, 7.461, 9.78], [-1.499, 1.482, 9.795], [-5.975, 8.963, 9.793], [-5.982, 11.945, 9.784], [-0.003, -0.006, 9.784], [-2.984, 5.981, 9.792], [-2.982, 8.973, 9.803], [-2.985, 11.956, 9.785], [-5.969, 5.98, 9.783], [-0.006, 2.977, 9.8], [-0.005, 5.969, 9.789], [-0.0, 8.963, 9.807], [-2.988, 2.987, 9.809], [-5.951, 5.998, 11.823], [-5.972, 8.964, 11.845], [-6.001, 11.926, 11.823], [-2.979, 3.01, 11.872], [-2.954, 5.989, 11.84], [-2.953, 8.988, 11.847], [-3.022, 11.988, 11.817], [3.018, 8.927, 11.814], [-0.031, 2.967, 11.841], [-0.038, 5.961, 11.834], [-0.01, 8.943, 11.872], [-4.453, 7.492, 11.919], [-4.498, 10.47, 11.908], [-4.484, 13.446, 11.896], [-1.498, 4.476, 11.869], [-1.491, 7.475, 11.87], [-1.5, 10.486, 11.95], [-4.476, 4.512, 11.912], [-7.451, 7.457, 11.908], [1.465, 4.459, 11.92], [1.484, 7.441, 11.906], [-1.485, 1.468, 11.945], [-7.441, 20.95, 14.698], [-4.864, 19.189, 14.202], [-4.162, 16.372, 14.183], [-10.54, 19.8, 14.165], [-8.291, 18.273, 15.006], [-7.111, 16.009, 14.15], [-4.498, 13.448, 14.175], [-10.802, 16.906, 14.167], [-9.591, 14.666, 14.998], [-7.415, 13.085, 14.134], [-1.793, 19.485, 14.193], [-10.075, 22.644, 14.203], [-9.678, 21.575, 17.097], [-7.653, 19.44, 17.445], [-5.744, 17.213, 16.907], [-3.699, 14.909, 17.03], [-10.683, 18.61, 17.108], [-8.713, 16.399, 17.282], [-6.712, 14.203, 17.007], [-4.715, 11.933, 17.095], [-11.741, 15.61, 16.98], [-6.718, 22.328, 17.439], [-4.693, 20.182, 17.127], [-2.761, 17.888, 16.885], [-7.924, 21.143, 19.788], [-5.932, 18.902, 19.788], [-3.94, 16.661, 19.788], [-10.911, 20.396, 19.788], [-8.919, 18.155, 19.788], [-6.928, 15.914, 19.788], [-4.936, 13.674, 19.788], [-11.907, 17.408, 19.788], [-9.915, 15.167, 19.788], [-7.924, 12.927, 19.788], [-2.944, 19.649, 19.788], [-9.915, 23.383, 19.788], [-9.583, 21.64, 22.351], [-7.592, 19.4, 22.351], [-5.6, 17.159, 22.351], [-3.608, 14.918, 22.351], [-10.579, 18.653, 22.351], [-8.587, 16.412, 22.351], [-6.596, 14.171, 22.351], [-4.604, 11.931, 22.351], [-11.575, 15.665, 22.351], [-6.596, 22.387, 22.351], [-4.604, 20.147, 22.351], [-2.612, 17.906, 22.351]]}, "notes_on_the_results": {"warnings": ["The first layer's atoms have moved sideways against one another by 0.6 Å in rms, so that layer has turned or rearranged under the rest of the film, and the results are for that structure. In PET-MAD this placing takes 0.71 J/m² to part, against a median of 0.70 for all 16."]}, "run_times": ["search of a film's placings with PET-MAD (136 atoms): 69 s on 16 vCPUs (AMD EPYC).", "r²SCAN+rVV10 relaxation of a slab, 5 runs (48 to 136 atoms): 31 to 308 s each on 16 vCPUs (AMD EPYC, Intel Xeon)."]}